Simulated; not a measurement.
{"formula": "NaMo6Cl13", "space_group": "P-1", "property": "dielectric response", "method": {"name": "r²SCAN+U (U = 2.7 eV on Mo) perturbation theory for the field, and r²SCAN+U+rVV10 (U = 2.7 eV on Mo) finite displacements for the vibrations, at 0 K", "program": "dft", "known_error": "In our tests against measurements, in r²SCAN without a U, electronic permittivities under 5, in transition metals' compounds, were typically 10% off (4 crystals), and static ones under 20 were 4% off (85, mostly measured at room temperature)."}, "notes": ["The indices and the reflectance, at normal incidence, hold well below the gap and above the vibrations, and the polarisability is by Clausius and Mossotti's relation. A single permittivity is a mean over directions, and the single index and the reflectance follow from the mean electronic permittivity. The principal indices are listed lowest first, and the birefringence is their spread.", "Tensors have x along a and y in the plane of a and b, and a Born tensor is that of the atom at its site's listed position, with a row for each direction of the field. An element's sites are numbered in the structure's order.", "The listed frequencies are harmonic, at Γ and transverse, with each degenerate set given once. Stability away from Γ wasn't calculated.", "The remaining notes are on the crystal's structure and ground state.", "A U works against bonds between atoms of Mo or W, and favours moments in their place. There are such bonds in this crystal, whose energy above the hull may therefore be much too high, unless the competing phases have them too.", "In our tests on five chlorides and bromides, the gap in r²SCAN with a U was up to 1.5 eV too narrow."], "caution": "The crystal's structure or ground state is in some doubt; see the notes after the results.", "values": {"static_permittivity": 5.44, "electronic_permittivity": 4.07, "ionic_permittivity": 1.37, "refractive_index": 2.02, "principal_refractive_indices": [1.973, 2.015, 2.062], "birefringence": 0.089, "reflectance_below_the_gap": 0.114, "electronic_polarisability_Å3_per_formula_unit": 57.4, "static_permittivity_tensor": [[5.52, 0.1, -0.11], [0.1, 5.38, 0.16], [-0.11, 0.16, 5.41]], "electronic_permittivity_tensor": [[4.08, -0.06, -0.05], [-0.06, 3.95, 0.12], [-0.05, 0.12, 4.17]], "born_charges_e": [{"site": "Na", "mean": 1.42, "tensor": [[1.49, -0.18, -0.15], [0.24, 1.46, -0.07], [0.19, -0.23, 1.33]]}, {"site": "Mo1", "mean": 1.64, "tensor": [[2.25, -0.24, 0.35], [-0.09, 1.22, -0.09], [0.35, -0.04, 1.45]]}, {"site": "Mo2", "mean": 1.5, "tensor": [[1.65, 0.44, -0.21], [0.45, 1.56, -0.05], [-0.19, -0.13, 1.28]]}, {"site": "Mo3", "mean": 1.52, "tensor": [[1.48, -0.12, 0.45], [-0.27, 1.23, -0.2], [0.35, -0.18, 1.83]]}, {"site": "Mo4", "mean": 1.55, "tensor": [[1.18, -0.1, -0.14], [-0.09, 2.13, 0.2], [-0.1, 0.25, 1.35]]}, {"site": "Mo5", "mean": 1.29, "tensor": [[1.21, -0.05, -0.25], [-0.29, 1.01, 0.32], [-0.25, -0.01, 1.65]]}, {"site": "Mo6", "mean": 1.31, "tensor": [[1.21, -0.2, -0.15], [-0.03, 1.2, 0.23], [-0.15, 0.52, 1.53]]}, {"site": "Cl1", "mean": -1.3, "tensor": [[-2.4, 0.3, -0.96], [0.17, -0.55, 0.04], [-0.88, 0.11, -0.95]]}, {"site": "Cl2", "mean": -1.18, "tensor": [[-1.61, -0.97, 0.55], [-0.95, -1.25, 0.45], [0.46, 0.42, -0.67]]}, {"site": "Cl3", "mean": -0.44, "tensor": [[-0.53, -0.3, -0.27], [-0.32, -0.43, -0.24], [-0.35, -0.29, -0.35]]}, {"site": "Cl4", "mean": -0.5, "tensor": [[-0.72, -0.43, 0.21], [-0.41, -0.52, 0.14], [0.16, 0.16, -0.26]]}, {"site": "Cl5", "mean": -1.24, "tensor": [[-1.29, 0.46, -0.97], [0.37, -0.78, 0.58], [-1.03, 0.57, -1.65]]}, {"site": "Cl6", "mean": -0.48, "tensor": [[-0.99, 0.25, 0.19], [0.27, -0.24, -0.05], [0.21, -0.07, -0.21]]}, {"site": "Cl7", "mean": -1.24, "tensor": [[-0.52, 0.17, 0.01], [0, -2.6, -0.58], [-0.04, -0.47, -0.61]]}, {"site": "Cl8", "mean": -0.52, "tensor": [[-0.2, 0, -0.12], [-0.02, -0.33, -0.36], [-0.14, -0.37, -1.04]]}, {"site": "Cl9", "mean": -0.48, "tensor": [[-0.77, 0.41, 0.33], [0.39, -0.34, -0.25], [0.32, -0.28, -0.33]]}, {"site": "Cl10", "mean": -1.37, "tensor": [[-0.8, 0.31, 1.02], [0.28, -0.91, -0.8], [0.97, -0.76, -2.39]]}, {"site": "Cl11", "mean": -0.48, "tensor": [[-0.18, 0.12, 0.01], [0.11, -1.04, 0.18], [0, 0.2, -0.22]]}, {"site": "Cl12", "mean": -0.51, "tensor": [[-0.2, 0.15, -0.17], [0.21, -0.66, 0.51], [-0.18, 0.46, -0.65]]}, {"site": "Cl13", "mean": -0.5, "tensor": [[-0.26, -0.02, 0.28], [-0.04, -0.16, 0.02], [0.29, 0.14, -1.09]]}], "infrared_active_frequencies_cm-1": [31, 37, 60, 86, 87, 88, 95, 100, 105, 116, 120, 123, 152, 165, 170, 174, 175, 178, 181, 184, 186, 187, 189, 192, 194, 200, 215, 217, 218, 222, 225, 233, 233, 254, 258, 259, 261, 273, 276, 278, 283, 286, 288, 306, 309, 311, 317, 328, 331, 336, 338, 356, 362, 368, 373, 375, 382], "permittivity_that_each_adds": [0.01, 0.01, 0.01, 0.11, 0.01, 0.04, 0.05, 0.05, 0.04, 0.01, 0.01, 0.03, 0.06, 0.01, 0.01, 0.02, 0.0, 0.0, 0.0, 0.02, 0.02, 0.0, 0.0, 0.01, 0.02, 0.01, 0.0, 0.0, 0.0, 0.0, 0.0, 0.05, 0.11, 0.04, 0.04, 0.06, 0.07, 0.0, 0.0, 0.0, 0.0, 0.0, 0.0, 0.05, 0.02, 0.01, 0.05, 0.09, 0.08, 0.02, 0.07, 0.01, 0.0, 0.0, 0.01, 0.0, 0.0], "other_optical_frequencies_cm-1": [34, 45, 48, 53, 63, 74, 92, 95, 106, 109, 114, 117, 121, 133, 136, 152, 163, 166, 181, 185, 191, 193, 194, 195, 197, 199, 200, 203, 207, 211, 215, 217, 228, 244, 245, 247, 248, 250, 250, 252, 255, 256, 257, 263, 265, 272, 287, 293, 313, 318, 320, 328, 351, 355, 357, 359, 368, 376, 386, 391], "highest_polar_longitudinal_frequency_cm-1": 382}, "structure": {"cell": {"a": 8.853, "b": 8.976, "c": 13.871, "alpha": 96.46, "beta": 101.19, "gamma": 115.51}, "sites": [["Na", "2i", -0.007, 0.2386, 0.2761], ["Mo", "2i", 0.2935, 0.9913, 0.4361], ["Mo", "2i", 0.3081, 0.3789, 0.043], ["Mo", "2i", 0.3642, 0.5443, 0.9008], ["Mo", "2i", 0.3961, 0.7677, 0.4745], ["Mo", "2i", 0.4429, 0.0072, 0.6202], ["Mo", "2i", 0.4543, 0.3065, 0.913], ["Cl", "2i", 0.024, -0.0128, 0.3573], ["Cl", "2i", 0.0517, 0.2119, 0.0955], ["Cl", "2i", 0.1428, 0.2416, 0.8664], ["Cl", "2i", 0.1465, 0.7722, 0.5296], ["Cl", "2i", 0.1817, 0.5816, 0.7611], ["Cl", "2i", 0.2311, 0.616, 0.0306], ["Cl", "2i", 0.2614, 0.4626, 0.4348], ["Cl", "2i", 0.2561, 0.7631, 0.2978], ["Cl", "2i", 0.3444, 0.2158, 0.5759], ["Cl", "2i", 0.3765, 0.0316, 0.7916], ["Cl", "2i", 0.4036, 0.1542, 0.0525], ["Cl", "2i", 0.4576, 0.2072, 0.3465], ["Cl", "2i", 0.484, 0.5244, 0.218]], "relaxed_in": "r²SCAN+U+rVV10 (U = 2.7 eV on Mo)", "starting_structure": "a calculated one from the Materials Project"}, "ground_state": {"method": "r²SCAN+U+rVV10", "program": "dft", "energy_above_hull_meV_per_atom": 287, "magnetic_order": "none"}, "notes_on_the_results": {"notes": ["Of the 1.37 that the ions add to the mean permittivity, 0.11 comes from the vibration at 233 cm⁻¹ (kinetic energy 86% Cl and 13% Mo). The lowest vibration that adds 0.1 or more is at 86 cm⁻¹ (71% Cl and 24% Na), and adds 0.11. The polar vibrations' mean frequency, weighted by what each adds and taken over inverse squares, is 155 cm⁻¹. That leaves out those under 86 cm⁻¹, which together add only 0.04.", "The lowest optical vibration's kinetic energy is 57% Mo and 42% Cl, and the highest one's 66% Mo and 34% Cl.", "The structure's symmetry forbids piezoelectricity.", "The remaining notes are on the crystal's structure and ground state.", "The lowest calculated mixture of competing phases rests on the fitted energy of Mo, with which that metal's compounds are usually off by 0.1 eV for each of its atoms, and seldom by over 0.3. Alloys and other metal-rich compounds of Mo are left out in r²SCAN+U+rVV10, and one of them might lower the mixture."]}, "run_times": {"this_property": ["r²SCAN+U+rVV10 finite-difference Γ-point phonons with their ground state (40 atoms, 18 k-points): 38 min on 16 vCPUs (Intel Xeon).", "r²SCAN+U DFPT permittivity and Born charges with their ground state (40 atoms, 18 k-points, further k-points of its own for the field's response): 5.3 min on 16 vCPUs (Intel Xeon).", "Together these used 12 vCPU-hours."]}}